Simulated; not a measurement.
{"formula": "CsMgH3", "space_group": "R-3m", "property": "doping limits", "method": {"name": "r²SCAN supercells of the charged native defects, at one k-point, corrected for their size, and set against HSE06's band edges", "program": "VASP 6.6.1, with our DFT code for the band edges and the permittivity, and pydefect 0.10.1 for the correction", "known_error": "Where two crystals' limits differed by 0.75 eV or more, the one with the lower value had reached the higher measured carrier density in 26 of 26 p-type pairs, mostly against three oxides, and 36 of 47 n-type ones, and in wide gaps the limits can be too hopeful by 0.7 eV or more."}, "notes": ["The limits are from vacancies of Cs, Mg and H; interstitial Cs, Mg and H; the antisites Cs on H, Mg on H, Mg on Cs and H on Mg. Net charges are in brackets, with any spin. With its electrons paired, each is taken at its usual charges, or, if it has none, at growing charges of both signs, up to one that is too great for it, and beyond 4 only as far as its ions' full charges lead. Unpaired electrons are tried where one of those states has a level for them. A listed state needn't be the defect's stable one anywhere in the gap, and at a high charge may include carriers that the host traps beside it. The supercell has 60 atoms, and its images lie 10.3 Å apart. There, at one mean-value k-point, away from Γ, VASP relaxed 54 defect structures with PBEsol, and then, with r²SCAN, each defect's best at each charge that it held. A relaxation stops, often at its first step in the second functional, once it is predicted to gain under 4 meV more in the first or 8 meV in the second, and that gain is counted. One that runs out of steps may have up to 50 meV left. The size correction (after Kumagai and Oba) uses a static permittivity of 7.9.", "A limit is the Fermi level at which the first of these native defects costs nothing, and says nothing of whether a dopant dissolves or is shallow.", "The remaining notes are on the crystal's structure and ground state.", "The measured crystal that matches it was made under high pressure, and may be only metastable at normal pressure.", "The gap in r²SCAN is typically 20 to 30% too narrow, by our tests."], "caution": "Some of these results are doubtful; see the notes after them.", "structure": {"cell": {"a": 6.232, "c": 22.249}, "sites": [["Cs", "3a", 0, 0, 0], ["Cs", "6c", 0, 0, 0.2132], ["Mg", "3b", 0, 0, 0.5], ["Mg", "6c", 0, 0, 0.3791], ["H", "9e", 0.5, 0, 0], ["H", "18h", 0.1362, 0.8638, 0.5591]], "relaxed_in": "r²SCAN", "starting_structure": "a measured one, of the deuterated compound, from the Crystallography Open Database"}, "values": {"host_band_gap_eV": 3.67, "p_type_limit_above_valence_band_eV": 1.95, "n_type_limit_below_conduction_band_eV": -0.1, "growth_for_these_limits": "the one that needs the least gas"}, "ground_state": {"method": "r²SCAN", "program": "our DFT code", "energy_above_hull_meV_per_atom": 0, "magnetic_order": "none"}, "notes_on_the_results": {"notes": ["Aligned by the mean electrostatic potential, HSE06's valence-band top lies 0.41 eV below r²SCAN's, and its conduction-band bottom 0.02 eV above r²SCAN's, whose gap is 3.25 eV with the supercell's settings. The chemical potentials are bounded by the crystal's competing phases, calculated in our DFT code with r²SCAN at 0 K, and by H₂ at 1000 K and 1 bar, with free energies from CODATA and the NIST-JANAF tables. Any lower form of its own formula is ignored.", "p-type limit: 1.95 eV, counted from the valence-band top into the gap. With the Fermi level there, the H vacancy (+) costs nothing. This is with chemical potentials, counted from the elements at 0 K, of −0.45 eV for Cs, 0.00 eV for Mg and −0.41 eV for H, in equilibrium with elemental Mg and solid Cs₄Mg₃H₁₀ from the Materials Project. By these energies the crystal can't form from H₂ at 1000 K and 1 bar (−0.71 eV for H), so the growth that needs the least of that gas is taken, whether or not it is the best. For p-type doping it is usually the worst.", "In that growth, with the Fermi level at the valence-band top, the formation energies, in the order in which the donors would pin it, are −1.95 eV for the H vacancy (+), −2.61 eV for interstitial Mg (2+), −3.87 eV for Mg on H (3+), −2.06 eV for Cs on H (2+), −1.02 eV for interstitial H (+), −1.82 eV for Mg on H (2+, spin 1/2), −0.88 eV for Mg on Cs (+), −0.25 eV for Mg on H (+), 0.03 eV for interstitial Mg (+, spin 1/2), 0.24 eV for interstitial Cs (+) and 0.83 eV for Cs on H (+, spin 1/2). Around the H vacancy (+), its 2 nearest Mg (at first 1.97 to 2.01 Å away) move about 0.2 Å outwards.", "n-type limit: −0.10 eV, counted from the conduction-band bottom into the gap, and so inside the band. Only with the Fermi level there would the Mg vacancy (2−) cost nothing. In a gap this wide, the error in that edge leaves it open whether n-type doping is hindered. This is in the same growth.", "In that growth, with the Fermi level at the conduction-band bottom, the formation energies, in the order in which the acceptors would pin it, are 0.20 eV for the Mg vacancy (2−), 0.35 eV for the Cs vacancy (−), 0.66 eV for the H vacancy (−), 0.94 eV for interstitial H (−), 1.18 eV for H on Mg (−), 6.22 eV for Mg on H (3−), 5.02 eV for Mg on H (2−, spin 1/2), 2.66 eV for the Mg vacancy (−, spin 1/2), 6.79 eV for Cs on H (2−), 4.14 eV for Mg on H (−) and 5.98 eV for Cs on H (−, spin 1/2). Where a defect costs more at a greater charge, by these energies it never takes that charge with the Fermi level in the gap. For Cs on H (4−) there is only a rough estimate from PBEsol, by which it would pin the Fermi level later. Around the Mg vacancy (2−), its 6 nearest H (at first 2.01 to 2.07 Å away) move about 0.35 Å outwards.", "HSE06 often falls short in a gap this wide. DD-RSH-CAM, a hybrid whose exact exchange follows the crystal's screening in r²SCAN, puts the band edges 5.0 eV apart, by our DFT code and without spin–orbit coupling. With its edges in place of HSE06's, the same defects would give a p-type limit of 2.74 eV and an n-type limit of 0.44 eV. In our tests on four oxides and nitrides, published n-type limits lay within about 0.2 eV of DD-RSH-CAM's, and three p-type ones between the two hybrids'.", "Cs on H (4+) and Cs on H (3+) are left out, since each doesn't hold that charge here, and takes electrons from the valence band or from distant atoms. Whether a defect holds a charge was tested only in PBEsol or r²SCAN, so a state that is left out might be held with the Fermi level between r²SCAN's band edge and HSE06's. A hole or an electron in a wide orbital that is made of a band's own states is taken to move with that band's edge from r²SCAN to HSE06. The formation energies above include that change, which is 0.04 eV for Mg on H (−) and 0.02 eV for Mg on H (2−, spin 1/2).", "Another form of this crystal is 3 meV per atom lower, so this one may be unstable to a distortion that this supercell can't hold."]}, "run_times": {"this_property": ["Our DFT code, r²SCAN single point (15 atoms, 49 k-points): 6 s on 4 vCPUs (Intel Xeon).", "Our DFT code, HSE06 single point with band energies (15 atoms, 25 k-points, bands at 2 k-points): 21 s on 16 vCPUs (AMD EPYC).", "Our DFT code, r²SCAN single point with band energies (15 atoms, 108 k-points, bands at 4 k-points): 10 s on 4 vCPUs (Intel Xeon).", "Our DFT code, r²SCAN DFPT Γ-point phonons, permittivity and Born charges with their ground state (15 atoms, 49 k-points, further k-points of its own for the field's response): 17 s on 16 vCPUs (AMD EPYC).", "pydefect, finite-size charge corrections, 76 runs: 2 to 4 s each on 4 vCPUs, summing to 3.2 min.", "Our DFT code, r²SCAN DFPT permittivity and Born charges with their ground state (15 atoms, 49 k-points, further k-points of its own for the field's response): 11 s on 16 vCPUs (AMD EPYC).", "Our DFT code, RPA@r²SCAN dielectric matrix at one q-point with its ground state (15 atoms, 4 k-points, 1,041 empty bands, 150 eV screening cutoff): 10 s on 16 vCPUs (AMD EPYC).", "Our DFT code, DD-RSH-CAM single point (15 atoms, 25 k-points): 12 s on 16 vCPUs (AMD EPYC).", "Our DFT code, DD-RSH-CAM's screened stand-in single point with band energies (15 atoms, 25 k-points, bands at 2 k-points): 40 s on 16 vCPUs (Intel Xeon).", "Its runs, timed or not, include those on the perfect crystal, and any on an element, but not those behind its hull of competing phases."]}}